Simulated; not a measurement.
{"series": "Ions by the loss of NMe2 from Mo(NtBu)ₙ(NMe2), in the gas", "what_changes": "the number of NtBu ligands, n", "about": "These values are gathered from the members' own records, and the series may have further members that aren't given here. A pair of members is compared in the methods that have both. The methods disagree on it if two put it in opposite orders, each by more than any stated margin, and it's otherwise too close to tell if one is within that margin. Signs are counted likewise. A percentage is null where the mean size is within the margin. Agreement between methods doesn't show that they're right.", "quantities": [{"quantity": "the threshold at 0 K of dissociative attachment, with the electron on what is lost, in eV", "methods_and_checks": ["A threshold is the least energy that an electron has to bring for the parts at rest, with no barrier or resonance calculated, and a negative one means that the step gives out energy. Single points in PySCF, in a triple-zeta basis with diffuse functions (quadruple zeta for CCSD(T)), on ωB97X-D3(BJ) structures, with a shared spin–orbit shift and, unless the value is vertical, zero-point energy. A member may never have been made. Each ion has the lowest form that any start reached. Other isomers weren't searched for, and may lie lower. Thresholds of attachment aren't checked against measurements."], "members": [{"member": "e⁻ + Mo(NMe2) → Mo + NMe2⁻", "ωB97M-V": 1.71, "PBE0-D3(BJ)": 1.71, "r²SCAN-D4": 1.66, "B2GP-PLYP-D3(BJ)": 1.87, "CCSD(T)": 1.73}, {"member": "e⁻ + Mo(NtBu)(NMe2) → Mo(NtBu) + NMe2⁻", "note": "The methods disagree on the spin of Mo(NtBu): the quintet is lower in PBE0-D3(BJ) and r²SCAN-D4, by up to 0.35 eV. The relaxed Mo(NtBu) is taken as the triplet in every method. In the reference determinant of B2GP-PLYP-D3(BJ), Mo(NtBu) is a mixture of spins (⟨S²⟩ is 2.52, against 2.00 for a pure triplet), which makes B2GP-PLYP-D3(BJ) less sure.", "ωB97M-V": 2.98, "PBE0-D3(BJ)": 3.31, "r²SCAN-D4": 3.41, "B2GP-PLYP-D3(BJ)": 3.21}, {"member": "e⁻ + Mo(NtBu)2(NMe2) → Mo(NtBu)2 + NMe2⁻", "note": "The methods disagree on the spin of Mo(NtBu)2: the singlet is lower in B2GP-PLYP-D3(BJ), by up to 0.08 eV. The relaxed Mo(NtBu)2 is taken as the triplet in every method.", "ωB97M-V": 3.15, "PBE0-D3(BJ)": 3.14, "r²SCAN-D4": 3.1, "B2GP-PLYP-D3(BJ)": 3.38}], "agreement": {"margin": 0.05, "all methods": {"on_each_member's_sign": {"agree": 3, "disagree": 0}, "on_each_pair's_order": {"agree": 2, "disagree": 1}}, "PBE0-D3(BJ) against ωB97M-V": {"on_each_member's_sign": {"agree": 3, "disagree": 0}, "on_each_pair's_order": {"agree": 2, "disagree": 1}, "mean_difference": 0.107, "mean_absolute_difference_as_percent_of_the_mean_size": 4.3, "mean_absolute_difference_in_changes_between_members_as_percent_of_their_mean_size": 23.6}, "r²SCAN-D4 against ωB97M-V": {"on_each_member's_sign": {"agree": 3, "disagree": 0}, "on_each_pair's_order": {"agree": 2, "disagree": 1}, "mean_difference": 0.11, "mean_absolute_difference_as_percent_of_the_mean_size": 6.8, "mean_absolute_difference_in_changes_between_members_as_percent_of_their_mean_size": 33.3}, "B2GP-PLYP-D3(BJ) against ωB97M-V": {"on_each_member's_sign": {"agree": 3, "disagree": 0}, "on_each_pair's_order": {"agree": 3, "disagree": 0}, "mean_difference": 0.207, "mean_absolute_difference_as_percent_of_the_mean_size": 7.9, "mean_absolute_difference_in_changes_between_members_as_percent_of_their_mean_size": 4.9}}}, {"quantity": "the threshold at 0 K of dissociative ionisation, in eV", "methods_and_checks": ["A threshold is the least energy that an electron has to bring for the parts at rest, with no barrier or resonance calculated, and a negative one means that the step gives out energy. Single points in PySCF, in a triple-zeta basis with diffuse functions (quadruple zeta for CCSD(T)), on ωB97X-D3(BJ) structures, with a shared spin–orbit shift and, unless the value is vertical, zero-point energy. A member may never have been made. Each ion has the lowest form that any start reached. Other isomers weren't searched for, and may lie lower. The check that follows covers only the members that are marked as within it. On 16 measured thresholds of dissociative ionisation (of halomethanes, three hydrides and three carbonyls), ωB97M-V is off by a mean of 0.25 eV (2.1%), which passes the limit of 3% that was set beforehand, as do its trends."], "members": [{"member": "e⁻ + Mo(NMe2) → Mo⁺ + NMe2 + 2 e⁻", "ωB97M-V": 9.09, "PBE0-D3(BJ)": 9.31, "r²SCAN-D4": 9.54, "B2GP-PLYP-D3(BJ)": 9.3, "CCSD(T)": 9.32}, {"member": "e⁻ + Mo(NtBu)(NMe2) → Mo(NtBu)⁺ + NMe2 + 2 e⁻", "note": "In the reference determinant of B2GP-PLYP-D3(BJ), Mo(NtBu)⁺ is a mixture of spins (⟨S²⟩ is 4.16, against 3.75 for a pure quartet), which makes B2GP-PLYP-D3(BJ) less sure.", "ωB97M-V": 9.44, "PBE0-D3(BJ)": 9.37, "r²SCAN-D4": 9.33, "B2GP-PLYP-D3(BJ)": 9.68}, {"member": "e⁻ + Mo(NtBu)2(NMe2) → Mo(NtBu)2⁺ + NMe2 + 2 e⁻", "note": "In the reference determinant of B2GP-PLYP-D3(BJ), Mo(NtBu)2⁺ is a mixture of spins (⟨S²⟩ is 1.30, against 0.75 for a pure doublet), which makes B2GP-PLYP-D3(BJ) less sure.", "ωB97M-V": 9.87, "PBE0-D3(BJ)": 9.69, "r²SCAN-D4": 9.63, "B2GP-PLYP-D3(BJ)": 10.29}], "agreement": {"margin": 0.05, "all methods": {"on_each_member's_sign": {"agree": 3, "disagree": 0}, "on_each_pair's_order": {"agree": 2, "disagree": 1}}, "PBE0-D3(BJ) against ωB97M-V": {"on_each_member's_sign": {"agree": 3, "disagree": 0}, "on_each_pair's_order": {"agree": 3, "disagree": 0}, "mean_difference": -0.01, "mean_absolute_difference_as_percent_of_the_mean_size": 1.7, "mean_absolute_difference_in_changes_between_members_as_percent_of_their_mean_size": 51.3}, "r²SCAN-D4 against ωB97M-V": {"on_each_member's_sign": {"agree": 3, "disagree": 0}, "on_each_pair's_order": {"agree": 2, "disagree": 1}, "mean_difference": 0.0333, "mean_absolute_difference_as_percent_of_the_mean_size": 2.8, "mean_absolute_difference_in_changes_between_members_as_percent_of_their_mean_size": 88.5}, "B2GP-PLYP-D3(BJ) against ωB97M-V": {"on_each_member's_sign": {"agree": 3, "disagree": 0}, "on_each_pair's_order": {"agree": 3, "disagree": 0}, "mean_difference": 0.29, "mean_absolute_difference_as_percent_of_the_mean_size": 3.1, "mean_absolute_difference_in_changes_between_members_as_percent_of_their_mean_size": 26.9}}}, {"quantity": "the threshold at 0 K of dissociative attachment, with the electron on what remains, in eV", "methods_and_checks": ["A threshold is the least energy that an electron has to bring for the parts at rest, with no barrier or resonance calculated, and a negative one means that the step gives out energy. Single points in PySCF, in a triple-zeta basis with diffuse functions (quadruple zeta for CCSD(T)), on ωB97X-D3(BJ) structures, with a shared spin–orbit shift and, unless the value is vertical, zero-point energy. A member may never have been made. Each ion has the lowest form that any start reached. Other isomers weren't searched for, and may lie lower. Thresholds of attachment aren't checked against measurements."], "members": [{"member": "e⁻ + Mo(NMe2) → Mo⁻ + NMe2", "ωB97M-V": 1.56, "PBE0-D3(BJ)": 1.76, "r²SCAN-D4": 1.74, "B2GP-PLYP-D3(BJ)": 1.76, "CCSD(T)": 1.54}, {"member": "e⁻ + Mo(NtBu)(NMe2) → Mo(NtBu)⁻ + NMe2", "note": "In the reference determinant of B2GP-PLYP-D3(BJ), Mo(NtBu)⁻ is a mixture of spins (⟨S²⟩ is 4.26, against 3.75 for a pure quartet), which makes B2GP-PLYP-D3(BJ) less sure.", "ωB97M-V": 2.65, "PBE0-D3(BJ)": 2.85, "r²SCAN-D4": 2.79, "B2GP-PLYP-D3(BJ)": 3.05}, {"member": "e⁻ + Mo(NtBu)2(NMe2) → Mo(NtBu)2⁻ + NMe2", "ωB97M-V": 2.22, "PBE0-D3(BJ)": 2.23, "r²SCAN-D4": 2.24, "B2GP-PLYP-D3(BJ)": 2.73}], "agreement": {"margin": 0.05, "all methods": {"on_each_member's_sign": {"agree": 3, "disagree": 0}, "on_each_pair's_order": {"agree": 3, "disagree": 0}}, "PBE0-D3(BJ) against ωB97M-V": {"on_each_member's_sign": {"agree": 3, "disagree": 0}, "on_each_pair's_order": {"agree": 3, "disagree": 0}, "mean_difference": 0.137, "mean_absolute_difference_as_percent_of_the_mean_size": 6.4, "mean_absolute_difference_in_changes_between_members_as_percent_of_their_mean_size": 17.4}, "r²SCAN-D4 against ωB97M-V": {"on_each_member's_sign": {"agree": 3, "disagree": 0}, "on_each_pair's_order": {"agree": 3, "disagree": 0}, "mean_difference": 0.113, "mean_absolute_difference_as_percent_of_the_mean_size": 5.3, "mean_absolute_difference_in_changes_between_members_as_percent_of_their_mean_size": 14.7}, "B2GP-PLYP-D3(BJ) against ωB97M-V": {"on_each_member's_sign": {"agree": 3, "disagree": 0}, "on_each_pair's_order": {"agree": 3, "disagree": 0}, "mean_difference": 0.37, "mean_absolute_difference_as_percent_of_the_mean_size": 17.3, "mean_absolute_difference_in_changes_between_members_as_percent_of_their_mean_size": 28.4}}}]}